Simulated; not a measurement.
{"formula": "V2MnRu", "space_group": "P4/mmm", "property": "magnetic ground state among collinear orders", "method": {"name": "r²SCAN", "program": "dft", "known_error": "On metals of V to Ni other than oxides and halides in our tests, it told rightly whether a magnet has a net moment or is an antiferromagnet in 82 of 96, made strong magnets' net moments 14% too large on average, and gave moments to 13 of 22 that have no magnetic order. Its competing phases and elements may have used any of our builds. Put on one zero, their energies agreed within 0.13 meV per atom in nine of ten, but about one magnetic run in fifty ended in another state."}, "notes": ["The moments are spins alone, and a site's is that within a sphere whose radius is about 0.4 of its atom's shortest bond.", "The polarisation is averaged over about 0.1 eV.", "Moments that are too large can reverse the polarisation's sign, as they do in iron.", "In our tests r²SCAN made most magnetic metals' net moments too large, a few by over half. A weak moment can be several times too large, and even a large one may not be real."], "caution": "Some of these results are doubtful; see the notes after them.", "structure": {"cell": {"a": 2.985, "c": 5.984}, "sites": [["V", "2g", 0, 0, 0.2459], ["Mn", "1c", 0.5, 0.5, 0], ["Ru", "1d", 0.5, 0.5, 0.5]], "relaxed_in": "r²SCAN", "starting_structure": "a calculated one from the Open Quantum Materials Database"}, "values": {"magnetic_order": "ferrimagnetic", "kind_of_order_is_decided_in_this_method": true, "net_moment_μB_per_formula_unit": 0.23, "magnetisation_T": 0.051, "site_moments_μB": {"V": 1.47, "Mn": -2.75, "Ru": -0.45}, "spin_polarisation_at_fermi_level_percent": 25, "list_of_orders": [{"order": "the ground state's order (spins opposed in all of the Mn–V pairs at 2.57 Å and none of the V–V pairs at 3.04 Å)", "energy_meV_per_magnetic_atom": 0}, {"order": "spins opposed in all of the Mn–V pairs at 2.57 Å and all of the V–V pairs at 3.04 Å", "energy_meV_per_magnetic_atom": 57}, {"order": "no moments", "energy_meV_per_magnetic_atom": 119}]}, "ground_state": {"method": "r²SCAN", "program": "dft", "energy_above_hull_meV_per_atom": 34}, "notes_on_the_results": {"notes": ["By their coarse meshes of k-points, the list's energies can be several meV off.", "Learned potentials relaxed some other structures of this formula and put them higher, and DFT didn't calculate them, so one may still be lower.", "Spins are opposed in all of the Mn–V pairs at 2.57 Å and in none of the V–V pairs at 2.94 Å.", "This is the lowest state found from 15 collinear starts. The list's distances and energies, per V or Mn atom, are from rougher runs with fewer k-points, on the structure relaxed from parallel spins. Some spins of a parallel start turned over by themselves, so there is no relaxed parallel state to compare with."]}}